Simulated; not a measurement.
{"formula": "Cs3TlAu6S5", "space_group": "P31m", "property": "spin–orbit splittings at the band edges", "method": {"name": "r²SCAN with spin–orbit coupling", "program": "dft", "known_error": "In our tests on 11 semiconductors with no atom heavier than tellurium, r²SCAN's split-off energies were typically 5% under the measured ones (in Carrier and Wei, arXiv:cond-mat/0403409), while its gaps are usually too narrow, and its spin splittings have had only one test against measurement (Sakano et al., arXiv:1205.3005)."}, "notes": ["The bands, and so the gap, were made self-consistent with spin–orbit coupling, with no atom moved.", "Coordinates of k are in the reciprocal axes of the conventional cell.", "The remaining notes are on the crystal's structure and ground state.", "The gap in r²SCAN+rVV10 is typically 20 to 30% too narrow, by our tests."], "values": {"r²SCAN_gap_without_the_coupling_eV": 2.54, "r²SCAN_gap_with_the_coupling_eV": 2.45, "valence_top_at": "near k = (0.33, 0.17, 0.42)", "conduction_bottom_at": "near k = (0.66, −0.32, 0.05)", "valence_spin_splitting_meV": 7, "conduction_spin_splitting_meV": 1}, "structure": {"cell": {"a": 10.064, "c": 5.349}, "sites": [["Cs", "3c", 0.3855, 0, 0], ["Tl", "1a", 0, 0, 0.4148], ["Au", "6d", 0.1702, 0.7191, 0.5159], ["S", "2b", "1/3", "2/3", 0.2861], ["S", "3c", 0.7597, 0, 0.7493]], "relaxed_in": "r²SCAN+rVV10", "starting_structure": "a calculated one, made by putting other elements into a structure from the Materials Project or the Crystallography Open Database and relaxing it with the learned potential PET-OMat"}, "ground_state": {"method": "r²SCAN+rVV10", "program": "dft", "energy_above_hull_meV_per_atom": 19, "magnetic_order": "none"}, "notes_on_the_results": {"notes": ["Without the coupling, neither edge is a threefold level that lies clear of the other bands, so no split-off energy is given.", "Spins at the valence edge: the band's two branches lie 6.9 meV apart. The edge lies 0.155 Å⁻¹ from L, where time reversal makes them meet, and 5.7 meV higher than the band there. Near L they part by 2αk, with α of 0.09 eV Å along [2 1 0], under 0.05 roughly along [0 1 2], and next to nothing at right angles to both. But the edge lies in a direction in which they part far less, so it has been moved by something else, and no linear coefficient describes it.", "Spins at the conduction edge: the band's two branches lie 1.1 meV apart. The edge is a valley away from the k-points at which time reversal makes them meet, so it has no linear coefficient. Of such points the band comes nearest to the edge at M, 92 meV higher, near which its branches part by 2αk, with α of 0.22 eV Å along [2 1 0], 0.13 roughly along [0 1 −3], and next to nothing at right angles to both."]}, "run_times": {"this_property": ["r²SCAN single point, 2 runs (15 atoms): 20 s (24 k-points) and 44 s (112 k-points) on 4 vCPUs (Intel Xeon).", "r²SCAN single point with band energies, 3 runs (15 atoms, 24 k-points): from 50 s (bands at 24 k-points) to 67 s (bands at 25 k-points) on 4 vCPUs (Intel Xeon), summing to 3.0 min.", "r²SCAN+SOC single point with band energies (15 atoms, 24 k-points, with a search for the band edges over many further k-points): 54 s on 16 vCPUs (AMD EPYC).", "Together these used 31 vCPU-minutes."]}}